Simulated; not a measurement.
{"formula": "Sb4Se3S3", "space_group": "Pmc2_1", "property": "band gap under pressure", "method": {"name": "r²SCAN+rVV10, from cells of slightly less and more volume with the shape and atoms relaxed, at 0 K", "program": "dft", "known_error": "In our tests of r²SCAN on nine mostly stiff crystals without moments, the gap's dE/d ln V was on average 1.0 eV from the measured one and its dE/dP 7 meV per GPa, though a soft crystal's error per GPa can be many times that."}, "notes": ["Its molecules, chains or layers are only weakly bound to one another, so the modulus, and any slope per GPa, is rough.", "The slopes leave out spin–orbit coupling, which can change them.", "The remaining notes are on the crystal's structure and ground state.", "Without spin–orbit coupling, a narrow gap in r²SCAN+rVV10 of a compound of Sb, Te, Hg or Tl can be too wide as well as too narrow."], "caution": "Some of these results are doubtful; see the notes after them.", "structure": {"cell": {"a": 3.913, "b": 11.407, "c": 11.611}, "sites": [["Sb", "2a", 0, 0.0885, 0], ["Sb", "2a", 0, 0.2937, 0.3222], ["Sb", "2b", 0.5, 0.2098, 0.6225], ["Sb", "2b", 0.5, 0.4212, 0.9395], ["Se", "2a", 0, 0.049, 0.6869], ["Se", "2a", 0, 0.3815, 0.5285], ["Se", "2b", 0.5, 0.1233, 0.4152], ["S", "2a", 0, 0.3099, 0.8472], ["S", "2b", 0.5, 0.1968, 0.0932], ["S", "2b", 0.5, 0.4454, 0.2651]], "relaxed_in": "r²SCAN+rVV10", "starting_structure": "a calculated one from the Materials Project"}, "values": {"gap_slope_with_pressure_meV_per_GPa": -33.2, "gap_slope_with_log_volume_eV": 0.9, "least_direct_gap_slope_with_log_volume_eV": 0.14, "hydrostatic_bulk_modulus_GPa": 27.2}, "ground_state": {"method": "r²SCAN+rVV10", "program": "dft", "energy_above_hull_meV_per_atom": 7, "band_gap_eV": 1.15, "band_gap_with_spin_orbit_eV": 1.1, "magnetic_order": "none"}, "notes_on_the_results": {"notes": ["With 2% less and more volume (steps of 0.02 in ln V), and the shape and atoms relaxed, the pressure changes by +0.59 and −0.50 GPa, which is a bulk modulus of 27.2 GPa. Each 1% of volume changes a by 0.07%, b by 0.34% and c by 0.59%.", "The r²SCAN+rVV10 gap changes by −19 meV when squeezed and by +17 meV when stretched, so dE/d ln V is 0.90 eV and dE/dP is −33.2 meV per GPa.", "The least direct gap changes by −3 meV when squeezed and by +2 meV when stretched, so its dE/d ln V is 0.14 eV and its dE/dP is −5.0 meV per GPa.", "A slope of under 1 eV in the volume is within the method's error, so even its sign is unsure."]}, "run_times": {"this_property": ["r²SCAN+rVV10 relaxation in a fixed cell, 6 runs (20 atoms, 90 k-points): from 37 s (3 steps) to 90 s (8 steps) on 16 vCPUs (AMD EPYC), summing to 6.2 min.", "r²SCAN+rVV10 single point with band energies, 3 runs (20 atoms, 20 k-points): from 15 s (bands at 26 k-points) to 18 s (bands at 27 k-points) on 16 vCPUs (AMD EPYC), summing to 51 s.", "Together these used 1.9 vCPU-hours."]}}